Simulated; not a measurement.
{"formula": "K2SrZrSe4", "space_group": "P2/m", "property": "Bader charges", "method": {"name": "r²SCAN+rVV10, with Bader's analysis of the density", "program": "our DFT code", "known_error": "In our tests on over 100 crystals, our DFT code's and VASP's mean charges of an element differed by 0.01 e in the median, and by about 0.3 e at most, in perchlorates, where our DFT code's match a calculation with all the electrons."}, "notes": ["A Bader charge is not an oxidation state: in a salt it's usually smaller, and in an alloy it also counts how the atoms share the space.", "Our own script averages the atoms' charges, and gives any maximum of the density on a bond between two like atoms of a non-metal or metalloid to those atoms."], "caution": "The crystal's structure or ground state is in some doubt; see the notes after the results.", "values": {"mean_charges_e": {"K": 0.8, "Sr": 1.47, "Zr": 2.1, "Se": -1.29}, "mean_basin_volumes_Å3": {"K": 21.7, "Sr": 18.7, "Zr": 14.2, "Se": 38.8}}, "structure": {"cell": {"a": 7.411, "b": 4.153, "c": 7.875, "beta": 107.21}, "sites": [["K", "1a", 0, 0, 0], ["K", "1e", 0.5, 0.5, 0], ["Sr", "1f", 0, 0.5, 0.5], ["Zr", "1g", 0.5, 0, 0.5], ["Se", "2m", 0.2726, 0, 0.7096], ["Se", "2n", 0.2919, 0.5, 0.2979]], "relaxed_in": "r²SCAN+rVV10", "starting_structure": "a calculated one from the Alexandria database"}, "ground_state": {"method": "r²SCAN+rVV10", "program": "our DFT code", "energy_above_hull_meV_per_atom": 27, "magnetic_order": "none"}, "notes_on_the_results": {"notes": ["The remaining notes are on the crystal's structure and ground state.", "At its size, the gap in r²SCAN+rVV10 is typically 20 to 40% too narrow, by our tests, and can be under half the real one."]}, "run_times": {"this_property": ["Our DFT code, r²SCAN+rVV10 single point with Bader charges (8 atoms, 168 k-points): 42 s on 4 vCPUs (Intel Xeon)."]}}